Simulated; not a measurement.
{"formula": "Mg2Pt3Zn4", "space_group": "C2/m", "property": "optical response and colour of a metal", "method": {"name": "r²SCAN", "program": "dft", "known_error": "In our tests on 21 metals, its reflectance near 633 nm missed the measured one by 4 percentage points in the median, but by 19 to 28 in copper, TiN and AuAl₂, and in an earlier test by 38 in VN."}, "notes": ["The spectrum is that of independent particles, without local fields or spin–orbit coupling. The free electrons' damping isn't calculated, but taken as 0.1 eV. The transitions between bands are smeared by 0.1 eV, and their lifetimes, which would smooth peaks and dips, are left out.", "A reflectance is a flat surface's at normal incidence, and the colour is that of its mirror reflection in daylight. They and ε are means over polarisations. The film is free-standing and has that mean ε, and the sunlight is AM1.5G. The sphere is far smaller than the wavelength, and a value for a range is a mean over photon energy.", "The lowest plasmon is taken as the first energy at which ε₁ rises through zero with an ε₂ under 2, or under 5 if that zero is sharp. The strongest peak of energy loss can lie far higher. Over 8 eV ε₁ often grazes zero, so the plasmon can be many eV wide, and another zero could have counted. Its energy hasn't been tested against measurement."], "structure": {"cell": {"a": 8.802, "b": 3.915, "c": 8.216, "beta": 109.98}, "sites": [["Mg", "4i", 0.3368, 0, 0.7714], ["Pt", "2a", 0, 0, 0], ["Pt", "4i", 0.3308, 0, 0.4258], ["Zn", "4i", 0.0063, 0, 0.3445], ["Zn", "4i", 0.3307, 0, 0.1056]], "relaxed_in": "r²SCAN", "starting_structure": "a calculated one from the Alexandria database"}, "values": {"unscreened_plasma_energy_of_free_electrons_eV": 6.25, "least_unscreened_plasma_energy_over_polarisations_eV": 5.94, "polarisation_of_plasmon_and_onset": "none, as they are those of the mean ε", "lowest_plasmon_eV": 15.26, "interband_onset_eV": null, "reflectance_percent": {"450 nm": 47, "550 nm": 58, "633 nm": 60, "650 nm": 61}, "permittivity_at_633_nm": {"ε1": -6.9, "ε2": 15}, "interband_ε2": {"0.5 eV": 83, "0.75 eV": 30, "1 eV": 24, "1.25 eV": 17, "1.5 eV": 15, "2 eV": 15, "3 eV": 12, "5 eV": 6.7}, "plasmonic_quality_−ε1/ε2_at_633_nm": 0.45, "colour_CIELAB": {"L*": 81, "a*": -1, "b*": 9, "C*": 9}, "sunlight_absorbed_by_an_opaque_piece_percent": 33, "daylight_through_a_10_nm_film_percent": 30, "width_of_hyperbolic_range_eV": 0.0, "absorption_of_a_small_sphere_in_water_um2_per_um3": {"400 to 700 nm": 20, "700 to 1350 nm": 5.6}, "mean_interband_ε2_from_800_to_2500_nm": 28}, "ground_state": {"method": "r²SCAN", "program": "dft", "energy_above_hull_meV_per_atom": 52, "magnetic_order": "none"}, "notes_on_the_results": {"notes": ["The free electrons' plasma energy is 6.25 eV (6.4 along b, 6.4 perpendicular to the bc plane and 5.9 along c). With the transitions between bands, the lowest plasmon lies at 15.26 eV, where the mean ε₁ rises through zero and ε₂, with the free electrons' part, is 1.2.", "The mean ε₂ of the transitions between bands is already over 1 at 0.3 eV, the lowest energy that is looked at, so no onset is given. A clear window, in which it stays under 1 just above the plasmon, is looked for only where the plasmon lies under 5 eV.", "At 633 nm, by axis, ε is −12 + 14i nearly perpendicular to the ab plane, −7.7 + 17i along b and −0.90 + 15i at 9° from a. Depending on the polarisation, the reflectance runs from 50 to 69%, a contrast of 19 points.", "The absorption of a small sphere of it in water has no strong, clear peak between 0.5 and 5 eV, but rises to 76 μm² per μm³ by 5 eV. The sphere's plasmon needs ε₁ near −3.5 and a small ε₂.", "From 2.71 eV to 2.89 eV, ε₁ is negative for one polarisation and positive for another. But to count as hyperbolic it has to be larger in size than ε₂ in both, and no such range is 0.05 eV wide. Within that stretch it comes nearest at 2.80 eV, where ε is −2.3 + 11i along b and 0.51 + 13i at 32° from a."]}, "run_times": {"this_property": ["r²SCAN single point with independent-particle optics (9 atoms, 480 k-points, 240-point k-mesh for the optics, 120 bands, k·p interpolation between the k-points): 2.5 min on 4 vCPUs (AMD EPYC)."]}}